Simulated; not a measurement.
{"material": "β-Al₀.₂₅Ga₁.₇₅O₃/β-Al₁.₅In₀.₅O₃ on β-Al₁.₅In₀.₅O₃(−201)", "family": "junctions of β-Ga₂O₃'s alloys", "design": {"substrate": "beta-Al1.5In0.5O3", "face": "-201", "first": "beta-Al0.25Ga1.75O3", "second": "beta-Al1.5In0.5O3"}, "junction": "β-Al₀.₂₅Ga₁.₇₅O₃/β-Al₁.₅In₀.₅O₃ on β-Al₁.₅In₀.₅O₃(−201)", "structure": "β-gallia", "substrate": "β-Al₁.₅In₀.₅O₃", "face": "(−201)", "method": {"program": "dft", "version": "0.2.0 for most permittivities and relaxations of superlattices", "settings": "PAW at 520 eV. Each layer is relaxed in r²SCAN as a strained bulk crystal. Its band edges are those of a dielectric-dependent hybrid, which is PBE0 with its share of exact exchange set once to the inverse of the layer's electronic permittivity in r²SCAN. r²SCAN adds the shifts from a finer k-mesh and from spin–orbit coupling. The potentials at the atoms of an r²SCAN superlattice line up the two layers, whose middles are held while the interfaces relax, and the barriers are the mean of its two interfaces'."}, "check_against_measurements": {"summary": "The barrier for electrons was compared with 10 measured junctions of β-(Al,Ga)₂O₃ on β-Ga₂O₃ (Bhuiyan et al., 2020, 2021 and 2023; Wakabayashi et al., 2018), each a valence offset from photoemission plus measured gaps, with up to 52% Al, which was rounded to eighths. Its mean error was 0.07 eV in a value and 0.12 eV in a change between two junctions, but nine of the ten come from one laboratory and are uncertain by 0.15 to 0.2 eV, and four are on (100), which isn't offered here since its calculated value depends by up to 0.2 eV on where the alloy's cell is cut. The barrier for holes, on which the type of alignment rests, failed its check, and the face's effect, alloys with In or more Al, other substrates and the gaps are unchecked.", "properties": {"barrier for electrons": {"bar": "met", "least_change_taken_as_resolved": "0.2 eV"}}, "failed": {"barrier for holes": "an error in a change of 0.133 eV, against a bar of 0.06 and 0.125 for predicting no change"}}, "warnings": "An alloy is one small ordered cell, the interfaces are undoped, and the atoms don't vibrate. Whether a layer could be grown, or would relax its strain, separate or take another structure, is untested.", "definitions": "The barrier for electrons is the second layer's conduction edge less the first's, and that for holes is the first's valence edge less the second's. Of the four methods, the last is the result, and the only one that the check against measurements speaks of. The substrate only sets the lattice in the plane. Strain is positive under tension, against a lattice that in an alloy is interpolated linearly between calculated ones.", "barriers_from_the_first_layer_into_the_second_eV": {"r²SCAN": {"electrons": 0.821, "holes": -0.245}, "HSE06": {"electrons": 0.708, "holes": -0.212}, "dielectric-dependent hybrid": {"electrons": 0.842, "holes": 0.061}, "that hybrid with spin–orbit coupling": {"electrons": 0.842, "holes": 0.061}}, "calculated_alignment": "between straddling and staggered, as one barrier is under 0.1 eV", "layers": [{"material": "β-Al₀.₂₅Ga₁.₇₅O₃", "is_an_ordered_model_of_an_alloy": true, "strains_along_the_cell_vectors_in_the_plane_percent": [1.19, 0.4], "principal_strains_in_the_plane_percent": [0.4, 1.19], "strain_along_the_growth_percent": -0.66, "mean_bonds_A": {"Al–O": 1.951, "Ga–O": 2.001, "Ga–O in tetrahedra": 1.847}, "electronic_permittivity_r2scan": 3.68, "share_of_exact_exchange": 0.272, "orbitals_of_the_edges_r2scan": {"valence": {"O 2p": 0.984, "Ga 3d": 0.011}, "conduction": {"O 2s": 0.312, "O 2p": 0.027, "Al 3s": 0.04, "Ga 4s": 0.61, "Ga 4p": 0.011}}, "gap_eV": {"r²SCAN": 3.116, "HSE06": 4.255, "dielectric-dependent hybrid": 5.207, "that hybrid with spin–orbit coupling": 5.207}, "structure_before_relaxing_A": {"symbols": ["O", "O", "O", "O", "O", "O", "O", "O", "O", "O", "O", "O", "Al", "Ga", "Ga", "Ga", "Ga", "Ga", "Ga", "Ga"], "cell": [[14.841328, 0.0, 0.0], [0.0, 3.035, 0.0], [3.396389, 0.0, 4.649317]], "positions": [[3.304566, 0.0, 1.008902], [10.72523, 1.5175, 1.008902], [13.139714, 0.0, 1.02285], [5.71905, 1.5175, 1.02285], [8.261342, 0.0, 1.232069], [15.682006, 1.5175, 1.232069], [9.976375, 0.0, 3.417248], [2.555711, 1.5175, 3.417248], [5.098002, 0.0, 3.626468], [12.518666, 1.5175, 3.626468], [14.933151, 0.0, 3.640416], [7.512487, 1.5175, 3.640416], [5.06643, 0.0, 0.027896], [12.487094, 1.5175, 0.027896], [13.171287, 0.0, 4.621422], [5.750623, 1.5175, 4.621422], [14.813218, 0.0, 1.789987], [7.392554, 1.5175, 1.789987], [3.424499, 0.0, 2.85933], [10.845163, 1.5175, 2.85933]]}, "structure_after_relaxing_A": {"symbols": ["O", "O", "O", "O", "O", "O", "O", "O", "O", "O", "O", "O", "Al", "Ga", "Ga", "Ga", "Ga", "Ga", "Ga", "Ga"], "cell": [[14.841328, 0.0, 0.0], [0.0, 3.035, 0.0], [3.438905, 0.0, 4.640435]], "positions": [[3.393477, 0.0, 0.990855], [10.728901, 1.5175, 1.021992], [13.175723, 0.0, 1.012404], [5.723011, 1.5175, 0.957003], [8.248888, -0.0, 1.224421], [15.725122, 1.5175, 1.214024], [9.943778, -0.0, 3.458238], [2.59969, 1.5175, 3.416236], [5.15271, 0.0, 3.61298], [12.5052, 1.5175, 3.626961], [14.950755, -0.0, 3.635132], [7.576842, 1.5175, 3.646011], [5.066012, 0.0, 0.010246], [12.487357, 1.5175, 0.019537], [13.186862, -0.0, 4.632327], [5.828569, 1.5175, 4.624738], [14.844762, 0.0, 1.772], [7.368026, 1.5175, 1.780848], [3.477052, 0.0, 2.857855], [10.819598, 1.5175, 2.890546]]}}, {"material": "β-Al₁.₅In₀.₅O₃", "is_an_ordered_model_of_an_alloy": true, "strains_along_the_cell_vectors_in_the_plane_percent": [0.0, 0.0], "principal_strains_in_the_plane_percent": [0.0, 0.0], "strain_along_the_growth_percent": 0.34, "mean_bonds_A": {"In–O": 2.137, "Al–O": 1.968, "Al–O in tetrahedra": 1.774}, "electronic_permittivity_r2scan": 3.22, "share_of_exact_exchange": 0.311, "orbitals_of_the_edges_r2scan": {"valence": {"O 2p": 0.969, "Al 3p": 0.02}, "conduction": {"O 2s": 0.283, "O 2p": 0.093, "In 5s": 0.32, "In 5p": 0.021, "Al 3s": 0.275, "Al 3p": 0.008}}, "gap_eV": {"r²SCAN": 3.692, "HSE06": 4.751, "dielectric-dependent hybrid": 6.109, "that hybrid with spin–orbit coupling": 6.111}, "structure_before_relaxing_A": {"symbols": ["O", "O", "O", "O", "O", "O", "O", "O", "O", "O", "O", "O", "In", "Al", "In", "Al", "Al", "Al", "Al", "Al"], "cell": [[14.841328, 0.0, 0.0], [0.0, 3.035, 0.0], [3.413725, 0.0, 4.654295]], "positions": [[3.308328, 0.0, 1.009982], [10.728992, 1.5175, 1.009982], [13.143528, 0.0, 1.023945], [5.722864, 1.5175, 1.023945], [8.265936, 0.0, 1.233388], [15.6866, 1.5175, 1.233388], [9.989117, 0.0, 3.420907], [2.568453, 1.5175, 3.420907], [5.111525, 0.0, 3.63035], [12.532189, 1.5175, 3.63035], [14.946725, 0.0, 3.644313], [7.526061, 1.5175, 3.644313], [5.066534, 0.0, 0.027926], [12.487198, 1.5175, 0.027926], [13.188519, 0.0, 4.626369], [5.767855, 1.5175, 4.626369], [14.819893, 0.0, 1.791904], [7.399229, 1.5175, 1.791904], [3.435161, 0.0, 2.862392], [10.855825, 1.5175, 2.862392]]}, "structure_after_relaxing_A": {"symbols": ["O", "O", "O", "O", "O", "O", "O", "O", "O", "O", "O", "O", "In", "Al", "In", "Al", "Al", "Al", "Al", "Al"], "cell": [[14.841328, 0.0, 0.0], [0.0, 3.035, 0.0], [3.441089, 0.0, 4.67021]], "positions": [[3.128133, -0.0, 1.096273], [11.003571, 1.5175, 1.046685], [13.329655, 0.0, 0.91455], [5.770814, 1.5175, 1.138775], [8.13535, -0.0, 1.386156], [15.643293, 1.5175, 1.258629], [10.147067, 0.0, 3.284053], [2.639124, 1.5175, 3.411581], [4.952761, -0.0, 3.75566], [12.511603, 1.5175, 3.531435], [15.154283, 0.0, 3.573937], [7.278845, 1.5175, 3.623524], [5.000464, -0.0, -0.029887], [12.659729, 1.5175, -0.028938], [13.281952, 0.0, 4.700096], [5.622688, 1.5175, 4.699148], [14.89309, 0.0, 1.77429], [7.336293, 1.5175, 1.852327], [3.389327, -0.0, 2.895919], [10.946124, 1.5175, 2.817883]]}}], "superlattice": {"thicknesses_A": {"β-Al₀.₂₅Ga₁.₇₅O₃": 13.9, "β-Al₁.₅In₀.₅O₃": 14.0}, "atoms_held": [1, 4, 7, 10, 13, 16, 19, 22, 25, 28, 31, 34, 37, 40, 43, 46, 49, 52, 55, 58, 61, 64, 67, 70, 73, 76, 79, 82, 85, 88, 91, 94, 97, 100, 103, 106, 109, 112, 115, 118], "structure_before_relaxing_A": {"symbols": ["O", "O", "O", "O", "O", "O", "O", "O", "O", "O", "O", "O", "O", "O", "O", "O", "O", "O", "O", "O", "O", "O", "O", "O", "O", "O", "O", "O", "O", "O", "O", "O", "O", "O", "O", "O", "Al", "Al", "Al", "Ga", "Ga", "Ga", "Ga", "Ga", "Ga", "Ga", "Ga", "Ga", "Ga", "Ga", "Ga", "Ga", "Ga", "Ga", "Ga", "Ga", "Ga", "Ga", "Ga", "Ga", "O", "O", "O", "O", "O", "O", "O", "O", "O", "O", "O", "O", "O", "O", "O", "O", "O", "O", "O", "O", "O", "O", "O", "O", "O", "O", "O", "O", "O", "O", "O", "O", "O", "O", "O", "O", "In", "In", "In", "Al", "Al", "Al", "In", "In", "In", "Al", "Al", "Al", "Al", "Al", "Al", "Al", "Al", "Al", "Al", "Al", "Al", "Al", "Al", "Al"], "cell": [[14.841328, 0.0, 0.0], [0.0, 3.035, 0.0], [5.798654, 0.0, 27.931935]], "positions": [[3.393477, 0.0, 0.990855], [6.832382, 0.0, 5.63129], [10.271287, 0.0, 10.271725], [10.728901, 1.5175, 1.021992], [14.167806, 1.5175, 5.662427], [2.765383, 1.5175, 10.302862], [13.175723, 0.0, 1.012404], [1.7733, 0.0, 5.652839], [5.212205, 0.0, 10.293274], [5.723011, 1.5175, 0.957003], [9.161916, 1.5175, 5.597438], [12.600821, 1.5175, 10.237873], [8.248888, 0.0, 1.224421], [11.687793, 0.0, 5.864856], [15.126698, 0.0, 10.505291], [0.883794, 1.5175, 1.214024], [4.322699, 1.5175, 5.854459], [7.761604, 1.5175, 10.494894], [9.943778, 0.0, 3.458238], [13.382683, 0.0, 8.098673], [16.821588, 0.0, 12.739108], [2.59969, 1.5175, 3.416236], [6.038595, 1.5175, 8.056671], [9.4775, 1.5175, 12.697106], [5.15271, 0.0, 3.61298], [8.591615, 0.0, 8.253415], [12.03052, 0.0, 12.89385], [12.5052, 1.5175, 3.626961], [15.944105, 1.5175, 8.267396], [4.541682, 1.5175, 12.907831], [14.950755, 0.0, 3.635132], [3.548332, 0.0, 8.275567], [6.987237, 0.0, 12.916002], [7.576842, 1.5175, 3.646011], [11.015747, 1.5175, 8.286446], [14.454652, 1.5175, 12.926881], [5.066012, 0.0, 0.010246], [8.504917, 0.0, 4.650681], [11.943822, 0.0, 9.291116], [12.487357, 1.5175, 0.019537], [1.084934, 1.5175, 4.659972], [4.523839, 1.5175, 9.300407], [13.186862, 0.0, 4.632327], [16.625767, 0.0, 9.272762], [5.223344, 0.0, 13.913197], [5.828569, 1.5175, 4.624738], [9.267474, 1.5175, 9.265173], [12.706379, 1.5175, 13.905608], [14.844762, 0.0, 1.772], [3.442339, 0.0, 6.412435], [6.881244, 0.0, 11.05287], [7.368026, 1.5175, 1.780848], [10.806931, 1.5175, 6.421283], [14.245836, 1.5175, 11.061718], [3.477052, 0.0, 2.857855], [6.915957, 0.0, 7.49829], [10.354862, 0.0, 12.138725], [10.819598, 1.5175, 2.890546], [14.258503, 1.5175, 7.530981], [2.85608, 1.5175, 12.171416], [13.444848, 0.0, 15.017578], [16.885937, 0.0, 19.687788], [5.485698, 0.0, 24.357998], [6.478958, 1.5175, 14.96799], [9.920047, 1.5175, 19.6382], [13.361136, 1.5175, 24.30841], [8.805042, 0.0, 14.835855], [12.246131, 0.0, 19.506065], [15.68722, 0.0, 24.176275], [16.087529, 1.5175, 15.06008], [4.68729, 1.5175, 19.73029], [8.128379, 1.5175, 24.4005], [3.610737, 0.0, 15.307461], [7.051826, 0.0, 19.977671], [10.492915, 0.0, 24.647881], [11.11868, 1.5175, 15.179934], [14.559769, 1.5175, 19.850144], [18.000858, 1.5175, 24.520354], [5.622454, 0.0, 17.205358], [9.063543, 0.0, 21.875568], [12.504632, 0.0, 26.545778], [12.955839, 1.5175, 17.332886], [16.396928, 1.5175, 22.003096], [19.838017, 1.5175, 26.673306], [15.269476, 0.0, 17.676965], [18.710565, 0.0, 22.347175], [7.310326, 0.0, 27.017385], [7.98699, 1.5175, 17.45274], [11.428079, 1.5175, 22.12295], [14.869168, 1.5175, 26.79316], [10.62967, 0.0, 17.495242], [14.070759, 0.0, 22.165452], [17.511848, 0.0, 26.835662], [17.59556, 1.5175, 17.544829], [6.195321, 1.5175, 22.215039], [9.63641, 1.5175, 26.885249], [15.317179, 0.0, 13.891418], [3.91694, 0.0, 18.561628], [7.358029, 0.0, 23.231838], [8.135116, 1.5175, 13.892367], [11.576205, 1.5175, 18.562577], [15.017294, 1.5175, 23.232787], [8.757339, 0.0, 18.621401], [12.198428, 0.0, 23.291611], [9.840863, 0.0, 0.029886], [15.939403, 1.5175, 18.620453], [19.380492, 1.5175, 23.290663], [2.181599, 1.5175, 0.028938], [10.368477, 0.0, 15.695595], [13.809566, 0.0, 20.365805], [17.250655, 0.0, 25.036015], [17.653008, 1.5175, 15.773632], [6.252769, 1.5175, 20.443842], [9.693858, 1.5175, 25.114052], [13.706042, 0.0, 16.817224], [17.147131, 0.0, 21.487434], [5.746892, 0.0, 26.157644], [6.421511, 1.5175, 16.739188], [9.8626, 1.5175, 21.409398], [13.303689, 1.5175, 26.079608]]}, "structure_after_relaxing_A": {"symbols": ["O", "O", "O", "O", "O", "O", "O", "O", "O", "O", "O", "O", "O", "O", "O", "O", "O", "O", "O", "O", "O", "O", "O", "O", "O", "O", "O", "O", "O", "O", "O", "O", "O", "O", "O", "O", "Al", "Al", "Al", "Ga", "Ga", "Ga", "Ga", "Ga", "Ga", "Ga", "Ga", "Ga", "Ga", "Ga", "Ga", "Ga", "Ga", "Ga", "Ga", "Ga", "Ga", "Ga", "Ga", "Ga", "O", "O", "O", "O", "O", "O", "O", "O", "O", "O", "O", "O", "O", "O", "O", "O", "O", "O", "O", "O", "O", "O", "O", "O", "O", "O", "O", "O", "O", "O", "O", "O", "O", "O", "O", "O", "In", "In", "In", "Al", "Al", "Al", "In", "In", "In", "Al", "Al", "Al", "Al", "Al", "Al", "Al", "Al", "Al", "Al", "Al", "Al", "Al", "Al", "Al"], "cell": [[14.841328, 0.0, 0.0], [0.0, 3.035, 0.0], [5.798654, 0.0, 27.931935]], "positions": [[3.31136, -0.0, 0.925757], [6.832382, 0.0, 5.63129], [10.257843, -0.0, 10.281126], [10.874165, 1.5175, 1.056144], [14.167806, 1.5175, 5.662427], [2.793244, 1.5175, 10.254986], [13.264997, 0.0, 0.94118], [1.7733, 0.0, 5.652839], [5.208271, -0.0, 10.329269], [5.63487, 1.5175, 0.893858], [9.161916, 1.5175, 5.597438], [12.578842, 1.5175, 10.218423], [8.079342, -0.0, 1.296344], [11.687793, 0.0, 5.864856], [15.135854, 0.0, 10.52951], [0.959952, 1.5175, 1.20187], [4.322699, 1.5175, 5.854459], [7.743299, 1.5175, 10.486287], [9.941801, -0.0, 3.44192], [13.382683, 0.0, 8.098673], [17.055662, 0.0, 12.637677], [2.617878, 1.5175, 3.41796], [6.038595, 1.5175, 8.056671], [9.398262, 1.5175, 12.702873], [5.153651, 0.0, 3.572637], [8.591615, 0.0, 8.253415], [11.913401, -0.0, 12.978314], [12.524874, 1.5175, 3.641794], [15.944105, 1.5175, 8.267396], [4.676627, 1.5175, 12.961272], [14.963369, 0.0, 3.62176], [3.548332, 0.0, 8.275567], [7.083246, 0.0, 12.965628], [7.558932, 1.5175, 3.675545], [11.015747, 1.5175, 8.286446], [14.256784, 1.5175, 12.88125], [4.984823, -0.0, -0.044476], [8.504917, 0.0, 4.650681], [11.925111, -0.0, 9.28336], [12.596558, 1.5175, -0.06636], [1.084934, 1.5175, 4.659972], [4.539286, 1.5175, 9.285684], [13.203498, 0.0, 4.633718], [16.625767, 0.0, 9.272762], [5.333904, 0.0, 13.966063], [5.815467, 1.5175, 4.626944], [9.267474, 1.5175, 9.265173], [12.559825, 1.5175, 14.004454], [14.910849, 0.0, 1.744091], [3.442339, 0.0, 6.412435], [6.892469, 0.0, 11.103784], [7.215841, 1.5175, 1.834759], [10.806931, 1.5175, 6.421283], [14.213708, 1.5175, 11.024404], [3.463115, -0.0, 2.797351], [6.915957, 0.0, 7.49829], [10.281013, -0.0, 12.158604], [10.848241, 1.5175, 2.915273], [14.258503, 1.5175, 7.530981], [3.064239, 1.5175, 12.091316], [13.515437, 0.0, 15.074476], [16.885937, 0.0, 19.687788], [5.490582, 0.0, 24.346616], [6.340551, 1.5175, 14.957308], [9.920047, 1.5175, 19.6382], [13.300434, 1.5175, 24.370699], [8.724705, -0.0, 14.901757], [12.246131, 0.0, 19.506065], [15.671276, -0.0, 24.160449], [16.189068, 1.5175, 15.088505], [4.68729, 1.5175, 19.73029], [8.131171, 1.5175, 24.431976], [3.77724, 0.0, 15.241485], [7.051826, 0.0, 19.977671], [10.472861, -0.0, 24.598045], [11.049091, 1.5175, 15.202672], [14.559769, 1.5175, 19.850144], [18.00004, 1.5175, 24.517184], [5.639068, 0.0, 17.249145], [9.063543, 0.0, 21.875568], [12.273519, -0.0, 26.648744], [12.957277, 1.5175, 17.342935], [16.396928, 1.5175, 22.003096], [19.914699, 1.5175, 26.658794], [15.285369, 0.0, 17.698716], [18.710565, 0.0, 22.347175], [7.418395, 0.0, 26.942585], [7.987708, 1.5175, 17.429064], [11.428079, 1.5175, 22.12295], [14.721452, 1.5175, 26.780645], [10.627049, -0.0, 17.510978], [14.070759, 0.0, 22.165452], [17.428742, -0.0, 26.793334], [17.638435, 1.5175, 17.504176], [6.195321, 1.5175, 22.215039], [9.826538, 1.5175, 26.905787], [15.386026, 0.0, 13.933162], [3.91694, 0.0, 18.561628], [7.375882, 0.0, 23.23744], [8.032798, 1.5175, 13.975567], [11.576205, 1.5175, 18.562577], [14.999488, 1.5175, 23.239743], [8.742368, -0.0, 18.622571], [12.198428, 0.0, 23.291611], [9.745303, -0.0, -0.008199], [15.957355, 1.5175, 18.62153], [19.380492, 1.5175, 23.290663], [2.327097, 1.5175, -0.070032], [10.307168, -0.0, 15.731341], [13.809566, 0.0, 20.365805], [17.233195, -0.0, 24.99488], [17.79281, 1.5175, 15.719893], [6.252769, 1.5175, 20.443842], [9.723916, 1.5175, 25.12433], [13.724192, 0.0, 16.868187], [17.147131, 0.0, 21.487434], [5.81967, 0.0, 26.128863], [6.398064, 1.5175, 16.737841], [9.8626, 1.5175, 21.409398], [13.110306, 1.5175, 26.16104]]}}, "run_times": ["r²SCAN relaxation of a strained layer in the DFT code, 2 runs (20 atoms): 23 to 36 s each on 16 vCPUs (AMD EPYC, Intel Xeon).", "r²SCAN bands and permittivity of a strained layer in the DFT code, 2 runs (20 atoms): 61 to 76 s each on 16 vCPUs (Intel Xeon).", "r²SCAN, HSE06, dielectric-dependent hybrid and spin–orbit levels of a strained layer in the DFT code, 2 runs (20 atoms): 42 to 102 s each on 16 vCPUs (AMD EPYC).", "r²SCAN relaxation of the superlattice (120 atoms): 56 s on 16 vCPUs (AMD EPYC)."]}